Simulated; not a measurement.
{"formula": "Cs2CuSb", "space_group": "Cmcm", "property": "electric field gradients and quadrupole couplings", "method": {"name": "r²SCAN+rVV10", "program": "dft", "known_error": "In our tests on 74 crystals, 83 quadrupole couplings of various elements lay typically 10% from the measured ones, and within 25% four times in five, though small ones can be far off."}, "notes": ["The gradients are for atoms at rest. Vzz is the tensor's principal value of largest size. A coupling is the size of eQVzz/h, for the isotope's tabulated quadrupole moment Q (Stone, IAEA, INDC(NDS)-0833, 2021).", "Spin–orbit coupling is left out, which can move the gradients at and beside Sb. In our tests it moved some heavy elements' by next to nothing, and Bi's in Bi₂Se₃ by over half.", "The remaining notes are on the crystal's structure and ground state.", "The gap in r²SCAN+rVV10 is typically 20 to 30% too narrow, by our tests."], "values": {"sites": {"Cs": {"Vzz_1e21_V_per_m2": -3.92, "asymmetry": 0.07, "isotope": "133Cs", "quadrupole_coupling_size_MHz": 0.325, "highest_NQR_line_MHz": 0.07}, "Cu": {"Vzz_1e21_V_per_m2": -8.99, "asymmetry": 0.22, "Vzz_axis": "towards a neighbouring Sb", "isotope": "63Cu", "quadrupole_coupling_size_MHz": 47.8, "highest_NQR_line_MHz": 24.1}, "Sb": {"Vzz_1e21_V_per_m2": -2.39, "asymmetry": 0.47, "isotope": "121Sb", "quadrupole_coupling_size_MHz": 31.4, "highest_NQR_line_MHz": 9.07}}}, "structure": {"cell": {"a": 11.65, "b": 7.783, "c": 6.886}, "sites": [["Cs", "8g", 0.1646, 0.3262, 0.25], ["Cu", "4a", 0, 0, 0], ["Sb", "4c", 0, 0.7696, 0.25]], "relaxed_in": "r²SCAN+rVV10", "starting_structure": "a calculated one, made by putting other elements into a structure from the Materials Project or the Crystallography Open Database and relaxing it with the learned potential PET-OMat"}, "ground_state": {"method": "r²SCAN+rVV10", "program": "dft", "energy_above_hull_meV_per_atom": 44, "magnetic_order": "none"}, "notes_on_the_results": {"notes": ["By Löwdin's projections, Cu's d orbitals hold 9.81 electrons, and dxy + dx²−y² − (dxz + dyz)/2 − dz² is +0.09, with z along the axis of Vzz. These counts move charge from anions to cations, so they compare only between sites with like neighbours, and to about 0.03 electron. A positive imbalance makes Vzz more positive, but uneven p orbitals, which aren't counted, often outweigh it."]}, "run_times": {"this_property": ["r²SCAN+rVV10 single point with electric field gradients (8 atoms, 128 k-points): 36 s on 4 vCPUs (Intel Xeon).", "r²SCAN+rVV10 single point (8 atoms, 128 k-points): 37 s on 4 vCPUs (Intel Xeon).", "Together these used 4.9 vCPU-minutes."]}}